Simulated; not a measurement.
{"formula": "Na3GaB4O9", "space_group": "P2_1/m", "property": "large polarons", "method": {"name": "r²SCAN, by Fröhlich's model and Feynman's solution of it, from the band masses, the Born charges and the vibrations at Γ", "program": "dft", "known_error": "In our tests on six simple semiconductors and halides, the electrons' coupling lay within 20% of the value that follows from measurements in five (listed by Devreese, arXiv:cond-mat/0004497) and was half of it in CuCl (whose measured phonon we took from memory), and holes, edges of d or f bands and compounds of Pb, Bi or Po weren't tested."}, "notes": ["Masses are in electron masses, at the polar phonons' energy from each band edge, and α is the Fröhlich coupling. The model leaves out short-range forces, which can trap a carrier whatever its α.", "The remaining notes are on the crystal's structure and ground state.", "The gap in r²SCAN is typically 20 to 30% too narrow, by our tests."], "structure": {"cell": {"a": 6.216, "b": 8.688, "c": 6.794, "beta": 99.28}, "sites": [["Na", "2e", 0.0767, 0.25, 0.0045], ["Na", "4f", 0.2477, 0.5332, 0.3231], ["Ga", "2e", 0.2925, 0.25, 0.6343], ["B", "2e", 0.484, 0.25, 0.2798], ["B", "2e", 0.6229, 0.25, 0.9719], ["B", "4f", 0.2541, 0.5446, 0.7804], ["O", "2e", 0.2824, 0.25, 0.3635], ["O", "2e", 0.4335, 0.25, 0.0656], ["O", "2e", 0.576, 0.25, 0.7586], ["O", "4f", 0.137, 0.0867, 0.72], ["O", "4f", 0.2346, 0.6106, 0.9602], ["O", "4f", 0.3839, 0.6081, 0.6553]], "relaxed_in": "r²SCAN", "starting_structure": "a measured one from the Crystallography Open Database"}, "values": {"electron_frohlich_coupling": 2.75, "electron_polaron_binding_meV": 189, "electron_polaron_mass_m_e": 1.1, "hole_frohlich_coupling": 9.59, "hole_polaron_binding_meV": null, "hole_polaron_mass_m_e": null, "mean_longitudinal_polar_phonon_meV": 66}, "ground_state": {"method": "r²SCAN", "program": "dft", "energy_above_hull_meV_per_atom": 0, "magnetic_order": "none"}, "notes_on_the_results": {"notes": ["ε∞ is 2.48 and ε₀ is 5.89, and 1/ε∞ − 1/ε₀, as a mean over directions, is 0.232. The longitudinal polar modes that screen most lie between 24 and 175 meV. One mean stands for them only roughly.", "Electrons, at Γ: the conductivity mass is 0.60, and α uses ⟨√m⟩² = 0.59. Summed over the polar modes, α is 2.75, and with a mean phonon of 66 meV the length √(ħ/2mω) is 9.9 Å. The polaron is bound by 189 meV, and its mass is 1.1.", "Holes, at Γ: the conductivity mass is 6.4, and α uses ⟨√m⟩² = 7.3. Summed over the polar modes, α is 9.59, and with a mean phonon of 65 meV the length √(ħ/2mω) is 2.8 Å. The polaron is bound by 825 meV, and its mass is 1100. With the band's anisotropy, the coupling adds to the polaron's mass, to first order, as α = 14.01 would in a round band. By direction and band, the masses run from about 1.9 to 32 or more, so one mass stands for them only roughly. The polaron's binding and mass count as no value, since so strongly coupled a carrier may well trap itself and hop, which a large polaron's model doesn't describe. Many carriers would lie further from the edge than the band was followed, so the conductivity mass and the polaron's mass are rough.", "Each band within 0.12 eV of an edge is calculated out to 0.4 Å⁻¹ from it, and interpolated smoothly between the calculated directions. The conductivity mass is from the carriers' mean squared speed in those bands, by Boltzmann's weights. Their kT is set to two fifths of the phonons' energy, so that a parabolic band's current would be carried at that energy.", "For the coupling and the range of masses, a band is taken as a parabola in each direction, which understates α and the polaron's mass where it flattens further out. Where it doesn't reach the phonons' energy, the parabola is fitted where it comes nearest to that, and is rough. In the coupling, a split-off band counts by its Boltzmann factor at 300 K, or is left out if it's over 0.04 eV away and flat in some direction. A polaron's mass is the conductivity mass times the factor that Feynman's whole solution gives for the ellipsoid that best fits its band."]}, "run_times": {"this_property": ["r²SCAN DFPT Γ-point phonons, permittivity and Born charges with their ground state (34 atoms, 36 k-points, further k-points of its own for the field's response): 65 s on 16 vCPUs (AMD EPYC).", "r²SCAN single point with band energies (34 atoms, 36 k-points, bands at 105 k-points): 19 s on 16 vCPUs (AMD EPYC).", "Together these used 22 vCPU-minutes."]}}